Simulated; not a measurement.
{"film": "amorphous In₂O₃", "defect": "one added H", "method": "Plane-wave PAW DFT in VASP 6.6.1, with the potentials In_d, Ga_d_GW, Zn, O and H, at 450 eV, in a periodic amorphous cell of about 72 metal atoms, made self-consistent at the one k-point (¼, ¼, ¼). Each run begins with a rough one in PBEsol, which in a charged cell gives a BRMIX warning, as it starts from neutral atoms. Every run is a single point at a structure that r²SCAN relaxed in our DFT code, in a cell that a learned potential had quenched. A defect's structure is a minimum from a search about one site. It needn't be the lowest there, nor its charge the stable one. The cell has one defect for about 100 O, and a uniform background cancels any charge. Its O are matched to the perfect film's by the least movement, which also names any vacant site, and a distance from the defect is from the nearest of that site and its H. r²SCAN and LAK are meta-GGAs, and HSE06 is a screened hybrid. A shift is a core electron's binding energy, as XPS sees it, less its element's mean in the perfect cell. An initial-state shift has no hole, and is that of the depth of r²SCAN's 1s level, for the metals too. A shift with the hole comes from the cost in total energy of taking an electron from one atom's O 1s, In 3d, Ga 2p or Zn 2p shell and out of the cell, while the valence electrons relax, without spin, and the atoms and the other core electrons are held. That cost less the 1s level's depth is set against its mean over eight O, or two atoms of that metal, drawn at random from the perfect cell, and the difference is added to the initial-state shift. A defect's cell is aligned with the perfect one on the levels of the half of the atoms that lie furthest from the defect. The atoms described are any hydroxyl's O, the nearest metal to any H on metal and, where electrons are trapped, the nearby metal or pair of metals whose spheres gain most s electrons in r²SCAN. Beside an H, those must also match the metals that hold the electrons in our DFT code. If that leaves no O or no metal, the most changed one is added, which is that within 4 Å whose 1s level the defect moves most, up or down. In, Ga and Zn count as bonded to O within 2.65, 2.35 and 2.5 Å, and to H within 2.45, 2.2 and 2.25, and H to O within 1.3.", "film's_making": "The film is modelled by 7 cubic, periodic and stoichiometric cells of 180 atoms, with no surface and no hydrogen of their own. A learned potential cooled each from a melt, at 30 K/ps from 1,900 to 700 K, at no pressure. Most compositions were cooled more slowly, but those like this one then tend to crystallise. 5 more of this film's cells were dropped for beginning to crystallise. r²SCAN relaxed the cells to zero pressure, though a cube keeps a shear stress of about 1 GPa, and aged them: it put a vacancy (neutral, and +2) or a proton at each O, or a hydride beside each metal atom, relaxed, undid that and relaxed again, and kept any form that was over 0.04 eV lower with no O–O or metal–metal bond. A wider search can still find lower ones. A sputtered or ALD film isn't made so, and its structure may differ.", "known_errors": "An initial-state shift can have the wrong sign beside a defect: in our first 450 or so defects, r²SCAN's hole added 0.4 to 1.0 eV at a hydroxyl, and took 0.3 to 1.0 eV from a metal with trapped electrons, 0.2 ± 0.1 from a hydride's metal and 0.1 ± 0.2 from an O beside a vacancy. Beside a charged defect that was alone, with no free carriers, the shifts would be roughly 0.2 eV higher for each positive charge and lower for each negative one, which can be 100% of them, and that isn't added. The few drawn atoms leave the zero of the shifts with a hole unsure by about 0.04 eV, or 8% of a shift of 0.5 eV. In five defects' cells, a cutoff of 600 eV or four k-points moved r²SCAN's shifts by at most 0.01 eV, or 2% of their mean size. Between gases, such shifts were within about 5% of those of PySCF with all electrons, though each metal had only two or three gases. No larger cell was tried, and no second code has repeated a film.", "lab_check": "Against hydroxyls' measured O 1s shifts in eight crystalline hydroxides and oxyhydroxides, r²SCAN's were 14% (0.16 eV) off on average, mostly too small, which passes our bar of 25%. LAK's and HSE06's were 12% off. In amorphous InGaZnO₄, ZnGa₂O₄ and ZnAl₂O₄, seven separations of O 1s from a metal's line, less the same in that metal's own oxide, were 92% (0.23 eV) off in r²SCAN, which misses that bar, though the sources themselves scatter by 0.1 to 0.3 eV. The shifts of metal–metal bonds in GaSe and InSe had the right sign and were 33% too small, but are too few for a test. No shift at a vacancy or a hydride was checked.", "series": "XPS shifts: added H atoms in amorphous In₂O₃", "cell": {"name": "cell 2, site 110", "atoms_with_no_defect": "In72 O108", "side_Å": 13.55, "film's_density_g/cm³": 6.77}, "charge": "+1", "hydrogen_is": "a hydroxyl", "atoms_within_4_Å_of_the_defect_or_described_below,_by_their_numbers_in_this_cell,_xyz_in_Å": "H 180: 0.00 0.00 0.00; O 165: -0.53 -0.63 0.51; O 119: -0.16 -0.74 -2.34; In 5: -1.60 -1.68 -1.09; In 41: 0.74 -1.06 2.22; O 110: -1.24 2.25 0.66; In 54: -2.37 0.56 1.06; O 87: 1.97 1.27 -1.27; O 173: 2.52 -0.67 1.08; O 105: -2.65 0.40 -1.04; O 123: 0.31 0.94 2.84; In 20: 2.87 -0.60 -0.99; In 15: -1.59 2.50 -1.34; In 66: 1.14 0.77 -3.12; O 156: 1.18 -2.99 1.27; In 51: -0.14 3.05 2.18; O 77: -2.37 -0.14 2.92; O 96: -0.37 2.38 -3.06; O 172: -0.85 -3.72 -1.03; O 121: -3.09 -2.45 0.28; O 116: 2.78 -2.68 -0.89", "atoms": [{"line": "O 1s of atom 165", "is": "a hydroxyl's O", "neighbours_(and_how_many_O_each_metal_has)": "In at 2.18 Å (5 O), In at 2.20 Å (6 O), In at 2.25 Å (5 O); H at 0.972 Å", "from_the_defect_Å": 0.97, "in_the_perfect_film": "In at 2.04 Å (5 O), In at 2.06 Å (6 O), In at 2.06 Å (5 O)", "moved_from_there_Å": 0.41, "initial-state_shift_in_r²SCAN_eV": 1.18, "of_which_the_change_from_the_perfect_film_eV": 1.74, "shift_with_the_hole_eV": {"r²SCAN": 2.1, "LAK": 2.23, "HSE06": 2.12}}, {"line": "In 3d of atom 41", "is": "the most changed metal within 4 Å", "neighbours": "O at 2.08, 2.13, 2.15, 2.18 and 2.20 Å; nearest metal In at 3.25 Å", "from_the_defect_Å": 2.57, "in_the_perfect_film": "O at 2.04, 2.11, 2.15, 2.16 and 2.21 Å; nearest metal In at 3.31 Å", "moved_from_there_Å": 0.18, "initial-state_shift_in_r²SCAN_eV": 0.14, "of_which_the_change_from_the_perfect_film_eV": 0.38, "shift_with_the_hole_eV": {"r²SCAN": 0.11, "LAK": 0.11, "HSE06": 0.12}}], "other_atoms_within_4_Å": {"columns": "the atom (and its neighbours), its distance from the defect in Å, its initial-state shift in r²SCAN, and the change in that from the perfect film, in eV", "rows": ["O 119 (In3) 2.46 -0.57 0.03", "In 5 (6 O) 2.57 0.04 0.28", "O 110 (In3) 2.65 0.00 0.12", "In 54 (5 O) 2.65 0.20 0.38", "O 87 (In3) 2.67 0.20 0.07", "O 173 (In4) 2.83 -0.11 -0.14", "O 105 (In4) 2.88 0.59 0.26", "O 123 (In4) 3.01 -0.10 -0.06", "In 20 (5 O) 3.10 -0.18 -0.05", "In 15 (5 O) 3.25 0.26 0.08", "In 66 (6 O) 3.41 0.12 0.15", "O 156 (In4) 3.46 -0.38 -0.26", "In 51 (6 O) 3.75 0.05 0.04", "O 77 (In3, was In4) 3.76 -0.20 -0.30", "O 96 (In4) 3.89 0.93 0.11", "O 172 (In3) 3.95 0.02 -0.09", "O 121 (In3) 3.95 -0.29 0.15", "O 116 (In4) 3.96 -0.22 -0.18"]}, "initial-state_shifts_in_r²SCAN_of_the_cell's_107_O_other_than_a_hydroxyl's": {"mean_change_from_the_perfect_film_of_the_12_within_4_Å_eV": -0.02, "greatest_eV": {"here": 1.07, "at_the_same_sites_in_the_perfect_film": 0.89}, "number_over_+0.8_eV": {"here": 3, "at_the_same_sites_in_the_perfect_film": 2}}, "rough_addition_to_the_shifts_beside_the_defect_if_it_were_alone,_with_no_background_or_free_carriers,_as_a_point_charge_in_the_film's_calculated_static_permittivity_eV": 0.15, "mean_seconds_for_one_hole_on_16_vCPUs,_with_the_last_two_starting_from_r²SCAN's_orbitals": {"the start in PBEsol": 366, "r²SCAN": 418, "LAK": 696, "HSE06": 2653}, "run_times": ["r²SCAN ground state, with core levels and field gradients, in VASP, 2 runs (180 to 181 atoms): 407 to 587 s each on 16 vCPUs (AMD EPYC, Intel Xeon).", "single points with a core hole in r²SCAN, then LAK, then HSE06, in VASP, 2 runs (181 atoms): 3,341 to 4,929 s each on 16 vCPUs (AMD EPYC).", "LAK ground state, with core levels and field gradients, in VASP (181 atoms): 1,012 s on 16 vCPUs (AMD EPYC).", "HSE06 ground state, with core levels and field gradients, in VASP (181 atoms): 3,848 s on 16 vCPUs (AMD EPYC)."]}